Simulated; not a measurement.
{"formula": "CaMgSnF6", "space_group": "P312", "property": "electronic permittivity and Born charges", "method": {"name": "HSE06 perturbation theory, with the ions held, on the structure from r²SCAN", "program": "dft", "known_error": "In our tests of HSE06 on 19 crystals without moments, the electronic permittivity was typically 2% from the measured one, and at worst 35% too low."}, "notes": ["The indices and the reflectance, at normal incidence, hold well below the gap and above the vibrations, and the polarisability is by Clausius and Mossotti's relation. A single permittivity is a mean over directions, and the single index and the reflectance follow from the mean electronic permittivity. The principal indices are listed lowest first, and the birefringence is their spread.", "Tensors have x along a and y in the plane of a and b, and a Born tensor is that of the atom at its site's listed position, with a row for each direction of the field.", "The values leave out spin–orbit coupling.", "The remaining notes are on the crystal's structure and ground state.", "The gap of a halide in r²SCAN is typically 25 to 35% too narrow, by our tests."], "caution": "Some of these results are doubtful; see the notes after them.", "values": {"electronic_permittivity": 2.4, "refractive_index": 1.55, "principal_refractive_indices": [1.544, 1.55, 1.55], "birefringence": 0.006, "reflectance_below_the_gap": 0.046, "electronic_polarisability_Å3_per_formula_unit": 10.2, "electronic_permittivity_tensor": [[2.4, 0, 0], [0, 2.4, 0], [0, 0, 2.38]], "born_charges_e": [{"site": "Ca", "mean": 2.42, "tensor": [[2.5, 0, 0], [0, 2.5, 0], [0, 0, 2.25]]}, {"site": "Mg", "mean": 2.18, "tensor": [[2.2, 0, 0], [0, 2.2, 0], [0, 0, 2.15]]}, {"site": "Sn", "mean": 3.06}, {"site": "F", "mean": -1.28, "tensor": [[-1.6, -0.03, 0.7], [0, -0.99, -0.02], [0.69, -0.01, -1.24]]}]}, "structure": {"cell": {"a": 5.619, "c": 4.939}, "sites": [["Ca", "1a", 0, 0, 0], ["Mg", "1c", "1/3", "2/3", 0], ["Sn", "1f", "2/3", "1/3", 0.5], ["F", "6l", 0.0376, 0.3654, 0.2215]], "relaxed_in": "r²SCAN", "starting_structure": "a calculated one from the Alexandria database"}, "ground_state": {"method": "r²SCAN", "program": "dft", "energy_above_hull_meV_per_atom": 123, "magnetic_order": "none"}, "notes_on_the_results": {"notes": ["The structure's stability wasn't tested in HSE06. In r²SCAN a vibration at Γ is imaginary, at 46i cm⁻¹."]}, "run_times": {"this_property": ["HSE06 single point (9 atoms, 3×3×3 k-mesh): 13 s on 16 vCPUs (Intel Xeon).", "HSE06 DFPT permittivity and Born charges with their ground state (9 atoms, 3×3×3 k-mesh, 4×4×4 k-mesh for the field's response in a reduced basis, 3×3×3 k-mesh for the exact exchange in that response): 6.0 min on 16 vCPUs (AMD EPYC).", "Together these used 1.7 vCPU-hours."]}}